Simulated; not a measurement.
{"formula": "La2Y2Ge2N", "space_group": "I4/mmm", "property": "magnetic ground state among collinear orders", "method": {"name": "r²SCAN", "program": "dft", "known_error": "On metals with no moment on V to Ni or in an f shell in our tests, it told rightly whether a magnet has a net moment or is an antiferromagnet in 4 of 7, gave moments to 7 of 18 that have no magnetic order, and made weak magnets' moments several times too large. Its competing phases and elements may have used any of our builds. Put on one zero, their energies agreed within 0.13 meV per atom in nine of ten, but about one magnetic run in fifty ended in another state."}, "notes": ["The moments are spins alone, and a site's is that within a sphere whose radius is about 0.4 of its atom's shortest bond."], "caution": "Some of these results are doubtful; see the notes after them.", "values": {"magnetic_order": "antiferromagnetic", "kind_of_order_is_decided_in_this_method": true, "net_moment_μB_per_formula_unit": 0.0, "site_moments_μB": {"La": [0.09, -0.09], "Ge": [0.02, -0.02]}, "list_of_orders": [{"order": "the ground state's order (spins opposed in all of the La–La pairs at 5.57 Å)", "energy_meV_per_magnetic_atom": -3.8}, {"order": "parallel spins", "energy_meV_per_magnetic_atom": 0}]}, "structure": {"cell": {"a": 4.635, "c": 16.23}, "sites": [["La", "4e", 0, 0, 0.1715], ["Y", "4c", 0, 0.5, 0], ["Ge", "4e", 0, 0, 0.3699], ["N", "2a", 0, 0, 0]], "relaxed_in": "r²SCAN", "starting_structure": "a calculated one from the Alexandria database"}, "ground_state": {"method": "r²SCAN", "program": "dft", "energy_above_hull_meV_per_atom": 2}, "notes_on_the_results": {"notes": ["By their coarse meshes of k-points, the list's energies can be several meV off.", "Spins are parallel out to 4.63 Å, and opposed in all of the La–La pairs at 5.57 Å and in none at 6.55 Å. The pairs that N bridges at over 140° are La–N–La at 5.57 Å (180°), all opposed. Each spin is spread over several atoms or lies between them. The spin density's absolute value adds up to 0.86 μB per formula unit, and the moments within atomic spheres, without their signs, to 0.22. The state that counts as parallel spins has a net moment of 0.78 μB per formula unit. DFT often gives a metal weak moments that the real one lacks, so this one's may not be real.", "This is the lowest state found from 11 collinear starts. The list's distances and energies, per La, are from rougher runs with fewer k-points, on the structure relaxed from parallel spins. With the full k-points, and relaxed only where that promised a gain, this state lies 4.5 meV per La below parallel spins. Relaxing this order promised next to no gain, so its structure is the one to which the parallel start relaxed. Most of the moment lies outside the spheres of the atoms that count as magnetic, so these energies aren't couplings between those atoms' spins. The list leaves out the starts that lost their opposed spins, or that were compared only on other k-points."]}}